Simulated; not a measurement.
{"formula": "Sr2Fe2As2N", "space_group": "C2/m", "property": "effective masses", "method": {"name": "r²SCAN without spin–orbit coupling or phonons, as the bare bands' conductivity masses, averaged over each edge's carriers at 300 K", "program": "The DFT code and BoltzTraP2 26.3.1", "known_error": "We have no test on magnets, whose masses depend strongly on the functional."}, "notes": ["A carrier's mass is the harmonic mean over directions.", "The distance to the next band is the least at one k-point, among the states within 0.1 eV of the edge.", "The moments are held in their order, which a real crystal may have lost at 300 K. Another order, even of nearly the same energy, can halve or double a heavy mass.", "The magnetic cell is 4 times as large as the crystal's primitive cell. That folds the bands, so the next band can be the same one, brought from another wavevector.", "The remaining notes are on the crystal's structure and ground state.", "r²SCAN's large moments can open a gap in a chalcogenide or pnictide of Fe, Co or Ni that is really a metal, as FeSe is, though a real gap may also be over twice as wide.", "r²SCAN can choose the wrong magnetic order, or give one to a crystal that really has none."], "caution": "Some of these results are doubtful; see the notes after them.", "values": {"electron_mass_mₑ": 1.3, "electron_masses_by_direction_mₑ": {"at 16° from the normal to the ab plane": 0.83, "along b": 1.2, "at 16° from a": 3.7}, "electron_density_of_states_mass_mₑ": 1.8, "effective_density_of_conduction_states_at_300_K_per_cm3": 5.9e+19, "distance_to_the_next_conduction_band_of_its_spin_eV": 0.24, "hole_mass_mₑ": 1.7, "hole_masses_by_direction_mₑ": {"at 4° from the normal to the bc plane": 0.89, "at 4° from c": 3.1, "along b": 3.5}, "hole_density_of_states_mass_mₑ": 4.4, "effective_density_of_valence_states_at_300_K_per_cm3": 2.3e+20, "distance_to_the_next_valence_band_of_its_spin_eV": 0.0}, "structure": {"cell": {"a": 11.432, "b": 3.969, "c": 7.228, "beta": 122.27}, "sites": [["Sr", "4i", 0.4489, 0, 0.7056], ["Fe", "4i", 0.1798, 0, 0.066], ["As", "4i", 0.1875, 0, 0.7301], ["N", "2a", 0, 0, 0]], "relaxed_in": "r²SCAN", "starting_structure": "a calculated one from the Alexandria database"}, "ground_state": {"method": "r²SCAN", "program": "dft", "energy_above_hull_meV_per_atom": 0, "magnetic_order": "antiferromagnetic"}, "notes_on_the_results": {"notes": ["The gap of these bands, 0.55 eV, is well under HSE06's, 1.24, but HSE06 can overstate the gaps of such compounds, so either may be the nearer.", "The real crystal may be a metal, without these band edges.", "The remaining notes are on the crystal's structure and ground state.", "In its magnetic order, a distortion shifts atoms by up to 0.02 Å, which is averaged out in the structure that is given."]}, "run_times": {"this_property": ["r²SCAN single point with band energies, 7 runs (28 atoms, 72 k-points, spin-polarised): from 23 s (bands at 1 k-point) to 2.9 min (bands at 320 k-points) on 16 vCPUs (AMD EPYC), summing to 12 min.", "BoltzTraP2, band interpolation and Boltzmann transport (28 atoms, 18 bands, 551 irreducible k-points): 19 s on 4 vCPUs (Intel Xeon).", "Together these used 3.3 vCPU-hours."]}}